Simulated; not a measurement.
{"material": "amorphous SiO₂/largely crystalline HfO₂ with an oxide layer of Lu", "family": "dipole layers between amorphous silica and largely crystalline hafnia", "design": {"dopant": "Lu", "codopant": null, "share": 50}, "added_cations_1e14_per_cm2": {"Lu": 7.26}, "method": "Learned potentials made this structure. NEP89 quenched the two films, and PET-MAD relaxed them, and then, with every mass set to 25 u, melted the middle of the stack at 5000 K, held it at 3200 K for 4.5 ps, cooled it to 1400 K in 9 ps and then to 100 K, and relaxed it. r²SCAN at 500 eV (PAW, Γ point, dipole correction) then relaxed it for up to 12 steps, towards 0.12 eV/Å. Atoms tagged 0 stayed where the potentials put them, and those tagged 2 moved as one body. The undoped stacks' and crystalline oxides' values were calculated beforehand in the DFT code, with the same PAW files. A threshold shift is the vacuum step of a blank, which is the same stack with a layer of HfO₂, less this stack's.", "check_against_measurements": "This method missed its check: for six elements, differences between mean shifts were 0.32 V off, where 0.25 was allowed and predicting no change gives 0.44. That supports a large change's direction, and not its size. The other quantities are unchecked. No measured shift was compared for Lu.", "limits": "There is no silicon channel, gate metal or fixed charge, and the layer was put at the interface by hand. The potentials have no explicit long-range electrostatics. PET-MAD's energies favour large dipoles more than r²SCAN's do, so it probably exaggerates differences between layers. The slab's free faces can set its gap. The melt's height is fixed by an assumed volume for each oxide, which the added thickness mostly repeats.", "note": "This is one small glass. Its step scatters from glass to glass by 0.6 to 1.2 V, depending on the layer, so only the mean of many is a prediction. A state's shares are as the DFT code divides it among the atoms, and another division would give other shares.", "zero_of_the_shifts": "The blank only adds HfO₂ to HfO₂, which should shift nothing, yet its vacuum step lies 0.26 ± 0.05 V from that of the stack with no layer, for an unknown cause. So the zero of these shifts is unsure by about that much, and those from the blank were mostly more negative than the measured ones. This layer's mean shift is negative from the blank and positive from the stack with no layer, so the calculation doesn't show which way it moves a threshold.", "threshold_shift_of_all_cells_V": {"mean": -0.252, "standard_error": 0.076, "cells": 128, "mean_from_the_stack_with_no_layer": 0.013}, "r2SCAN": {"vacuum_step_hafnia_less_silica_eV": -0.859, "slab_gap_eV": 3.898, "highest_filled_state_shares": {"O": 0.9, "Si": 0.01, "Hf": 0.0, "Lu": 0.09}, "lowest_empty_state_shares": {"O": 0.39, "Si": 0.0, "Hf": 0.61, "Lu": 0.0}, "threshold_shift_V": -0.733, "largest_force_left_eV_per_angstrom": 1.325, "dopants": {"Lu": {"effective_coordination_number": 4.84, "oxygen_bond_angstrom": 2.19, "share_of_its_oxygens_on_Si": 0.38, "share_of_its_oxygens_on_Hf": 0.54}}, "Si_O_Si_bridges": 43, "oxygens_on_one_Si": 10, "O_O_bonds": 0}, "structure_from_the_learned_potentials": {"cell_angstrom": [10.5, 10.5, 29.0], "elements": "O O O Si O Si O Si O O O Si Si O Si O Si O O Si O O O Si Si O O O Si Si O Si O Si O Si O Si O Si O O Si O Si O O O O Si O O O O O O O O O O Si O Si O Si O O O O O Si O O O O O Hf O Hf Hf Hf Hf O O O O Hf O O Hf O O Hf O O Hf O O Hf O O O Hf O O O O Hf O Hf Hf O O O Hf O Hf O Hf O Hf O O Hf O O O O O O O O O O Hf Hf O Hf O Hf O O Hf O Lu Lu O O Lu O O O Lu O O Lu O Lu O O O Lu O Lu", "tags": "00010110010111000001011011011100011010101001101101001010110000110101000111112111221121212222221222112111212122122211121211122221211211212212211211111111111111111111", "positions_angstrom": [[5.747, 2.725, 7.713], [1.735, 3.892, 5.744], [0.318, 4.396, 7.891], [6.186, 3.162, 9.198], [6.294, 5.914, 7.573], [5.008, 4.151, 11.746], [1.595, 3.688, 10.205], [0.259, 4.372, 6.263], [9.318, 0.576, 5.483], [8.1, 9.128, 10.695], [5.131, 6.697, 5.477], [8.822, 10.44, 11.336], [0.656, 4.862, 9.452], [4.075, 3.161, 18.067], [8.843, 1.992, 6.143], [10.344, 5.91, 5.86], [7.461, 5.685, 8.675], [9.013, 8.357, 6.122], [1.593, 8.544, 7.847], [6.224, 1.506, 11.616], [6.5, 4.325, 5.522], [5.709, 8.933, 9.722], [2.431, 1.637, 11.918], [5.953, 2.95, 6.124], [1.608, 7.824, 9.329], [5.556, 5.486, 12.416], [3.918, 0.04, 8.709], [9.913, 5.146, 10.418], [6.811, 8.144, 10.605], [4.26, 8.949, 9.041], [9.634, 3.344, 5.653], [9.035, 6.769, 6.324], [1.346, 0.962, 8.515], [2.021, 3.286, 11.744], [7.763, 6.517, 13.568], [6.416, 5.857, 5.944], [0.52, 8.441, 10.296], [2.049, 9.017, 6.364], [6.384, 1.786, 10.018], [10.226, 0.905, 8.546], [7.181, 6.657, 9.981], [4.352, 7.884, 7.816], [3.193, 3.701, 6.472], [1.588, 6.212, 9.234], [6.203, 6.762, 13.197], [0.735, 9.336, 5.507], [3.051, 8.387, 9.965], [6.17, 7.947, 12.08], [9.304, 1.963, 7.712], [3.483, 0.566, 12.765], [8.743, 6.346, 7.897], [9.842, 10.011, 7.819], [2.13, 5.948, 16.305], [4.4, 3.028, 5.559], [7.644, 0.859, 12.018], [3.531, 5.275, 6.953], [5.172, 4.068, 10.111], [3.452, 3.995, 12.107], [7.236, 1.981, 5.808], [2.794, 10.474, 6.471], [9.833, 9.723, 6.219], [7.792, 6.409, 5.369], [4.469, 0.693, 15.769], [0.084, 6.17, 13.943], [3.943, 6.858, 6.579], [9.75, 0.75, 10.122], [7.516, 4.09, 8.992], [9.96, 10.173, 12.42], [2.828, 7.73, 5.766], [3.059, 2.506, 7.594], [2.815, 0.906, 7.824], [4.943, 0.606, 12.022], [2.285, 2.742, 20.082], [4.335, 5.636, 17.599], [9.392, 0.196, 19.676], [0.708, 7.936, 18.016], [0.569, 5.646, 23.201], [8.011, 5.061, 18.692], [9.437, 3.794, 17.847], [0.615, 1.369, 19.564], [2.32, 8.311, 22.096], [7.568, 5.647, 23.201], [9.517, 5.298, 16.331], [7.695, 10.273, 17.922], [7.569, 6.9, 21.617], [5.889, 2.786, 19.936], [9.318, 8.31, 22.099], [2.546, 5.555, 19.503], [7.566, 4.176, 21.813], [5.815, 3.06, 22.103], [0.567, 9.426, 21.813], [9.316, 4.499, 23.628], [7.569, 0.395, 23.207], [7.566, 1.649, 21.625], [9.183, 8.226, 16.319], [0.568, 0.394, 23.207], [5.823, 9.748, 23.628], [2.318, 4.497, 23.63], [2.398, 4.421, 17.612], [0.802, 2.607, 18.012], [7.571, 9.428, 21.809], [6.997, 7.554, 17.7], [7.409, 6.72, 19.528], [7.53, 2.642, 17.836], [5.813, 1.692, 23.579], [5.734, 5.528, 19.72], [2.316, 6.94, 23.568], [0.821, 6.658, 19.559], [5.818, 6.942, 23.57], [4.067, 5.647, 23.199], [5.918, 9.308, 17.969], [4.064, 4.174, 21.81], [9.316, 9.746, 23.631], [9.32, 1.69, 23.579], [2.265, 9.323, 17.936], [9.265, 7.774, 19.74], [5.924, 4.158, 18.17], [2.315, 1.687, 23.581], [9.412, 9.179, 18.086], [5.815, 4.501, 23.625], [3.974, 1.719, 19.491], [5.84, 8.146, 19.937], [0.424, 5.054, 18.476], [2.316, 3.057, 22.105], [0.568, 6.899, 21.615], [4.068, 6.9, 21.615], [2.32, 9.745, 23.626], [2.423, 0.288, 19.407], [9.32, 6.94, 23.573], [5.56, 0.378, 19.179], [0.475, 10.461, 17.636], [0.568, 1.647, 21.623], [2.356, 8.083, 19.936], [3.197, 0.694, 16.894], [9.316, 3.059, 22.104], [4.129, 6.766, 19.457], [4.065, 1.648, 21.623], [5.821, 8.311, 22.096], [6.68, 4.624, 16.304], [4.07, 0.394, 23.206], [4.072, 9.427, 21.812], [9.323, 2.754, 19.84], [7.6, 1.37, 19.406], [0.568, 4.174, 21.813], [0.52, 7.265, 15.71], [7.778, 6.479, 15.824], [5.493, 7.016, 14.629], [5.659, 1.769, 15.721], [1.175, 10.111, 11.297], [1.91, 3.398, 15.88], [2.718, 9.692, 12.582], [2.236, 8.632, 15.99], [9.314, 5.376, 12.45], [3.603, 0.888, 14.357], [5.168, 9.732, 16.139], [1.147, 1.517, 16.222], [8.666, 3.874, 13.817], [7.469, 2.896, 15.352], [9.604, 2.562, 16.065], [0.854, 3.66, 12.762], [5.955, 2.943, 12.352], [0.153, 4.165, 14.747], [4.054, 8.238, 17.976], [3.877, 7.199, 16.022]]}, "structure_after_r2SCAN": {"cell_angstrom": [10.5, 10.5, 29.0], "elements": "O O O Si O Si O Si O O O Si Si O Si O Si O O Si O O O Si Si O O O Si Si O Si O Si O Si O Si O Si O O Si O Si O O O O Si O O O O O O O O O O Si O Si O Si O O O O O Si O O O O O Hf O Hf Hf Hf Hf O O O O Hf O O Hf O O Hf O O Hf O O Hf O O O Hf O O O O Hf O Hf Hf O O O Hf O Hf O Hf O Hf O O Hf O O O O O O O O O O Hf Hf O Hf O Hf O O Hf O Lu Lu O O Lu O O O Lu O O Lu O Lu O O O Lu O Lu", "tags": "00010110010111000001011011011100011010101001101101001010110000110101000111112111221121212222221222112111212122122211121211122221211211212212211211111111111111111111", "positions_angstrom": [[5.747, 2.725, 7.713], [1.735, 3.892, 5.744], [0.318, 4.396, 7.891], [6.187, 3.181, 9.182], [6.294, 5.914, 7.573], [5.054, 4.226, 11.697], [1.584, 3.708, 10.237], [0.259, 4.372, 6.263], [9.318, 0.576, 5.483], [8.099, 9.172, 10.686], [5.131, 6.697, 5.477], [8.888, 10.467, 11.326], [0.732, 4.87, 9.4], [4.154, 3.865, 17.302], [8.843, 1.992, 6.143], [10.344, 5.91, 5.86], [7.461, 5.685, 8.675], [9.013, 8.357, 6.122], [1.593, 8.544, 7.847], [6.364, 1.597, 11.596], [6.5, 4.325, 5.522], [5.855, 9.064, 9.374], [2.624, 1.534, 11.435], [5.953, 2.95, 6.124], [1.677, 7.761, 9.288], [5.561, 5.59, 12.33], [3.918, 0.04, 8.709], [9.932, 5.231, 10.202], [6.788, 8.273, 10.389], [4.299, 8.981, 8.986], [9.634, 3.344, 5.653], [9.035, 6.769, 6.324], [1.346, 0.962, 8.515], [2.128, 3.129, 11.663], [7.653, 7.15, 13.134], [6.416, 5.857, 5.944], [0.545, 8.303, 10.256], [2.049, 9.017, 6.364], [6.445, 1.82, 9.993], [10.226, 0.905, 8.546], [7.276, 6.737, 9.956], [4.352, 7.884, 7.816], [3.193, 3.701, 6.472], [1.743, 6.162, 9.183], [6.076, 7.048, 12.856], [0.735, 9.336, 5.507], [3.087, 8.415, 9.932], [5.832, 8.068, 11.619], [9.304, 1.963, 7.712], [3.583, 0.658, 12.527], [8.743, 6.346, 7.897], [9.842, 10.011, 7.819], [2.022, 6.608, 15.76], [4.4, 3.028, 5.559], [7.793, 0.974, 12.008], [3.531, 5.275, 6.953], [5.175, 4.106, 10.065], [3.519, 3.917, 12.054], [7.236, 1.981, 5.808], [2.794, 10.474, 6.471], [9.833, 9.723, 6.219], [7.792, 6.409, 5.369], [4.592, 1.398, 15.23], [0.375, 6.836, 13.135], [3.943, 6.858, 6.579], [9.784, 0.751, 10.115], [7.516, 4.09, 8.992], [10.041, 10.072, 12.346], [2.828, 7.73, 5.766], [3.059, 2.506, 7.594], [2.815, 0.906, 7.824], [5.125, 0.666, 11.998], [2.357, 3.54, 19.193], [4.446, 6.341, 16.885], [9.472, 0.923, 18.895], [0.738, 8.684, 17.276], [0.644, 6.381, 22.382], [8.036, 5.83, 17.769], [9.46, 4.49, 17.052], [0.649, 2.115, 18.738], [2.395, 9.045, 21.277], [7.643, 6.382, 22.382], [9.678, 6.032, 15.566], [7.748, 10.989, 17.176], [7.644, 7.634, 20.798], [5.983, 3.512, 19.114], [9.393, 9.045, 21.28], [2.596, 6.306, 18.736], [7.642, 4.91, 20.994], [5.89, 3.794, 21.284], [0.642, 10.16, 20.994], [9.392, 5.234, 22.809], [7.645, 1.129, 22.388], [7.641, 2.383, 20.806], [9.219, 8.942, 15.596], [0.643, 1.128, 22.388], [5.898, 10.482, 22.809], [2.393, 5.232, 22.811], [2.367, 4.965, 17.048], [0.829, 3.336, 17.166], [7.646, 10.163, 20.99], [7.039, 8.297, 16.98], [7.47, 7.429, 18.755], [7.628, 3.324, 17.043], [5.888, 2.426, 22.76], [5.828, 6.226, 18.973], [2.391, 7.674, 22.749], [0.858, 7.378, 18.771], [5.893, 7.677, 22.752], [4.142, 6.381, 22.38], [5.982, 10.018, 17.256], [4.14, 4.908, 20.992], [9.391, 10.48, 22.812], [9.395, 2.424, 22.76], [2.318, 10.058, 17.269], [9.315, 8.516, 18.964], [5.98, 4.86, 17.384], [2.39, 2.422, 22.762], [9.494, 9.941, 17.311], [5.89, 5.236, 22.806], [4.017, 2.366, 18.643], [5.908, 8.851, 19.163], [0.378, 5.708, 17.888], [2.391, 3.791, 21.286], [0.643, 7.633, 20.796], [4.143, 7.634, 20.796], [2.396, 10.479, 22.807], [2.4, 1.005, 18.769], [9.396, 7.675, 22.754], [5.654, 1.079, 18.488], [0.567, 11.234, 16.825], [0.643, 2.381, 20.804], [2.427, 8.813, 19.138], [3.492, 1.401, 16.509], [9.391, 3.794, 21.285], [4.214, 7.456, 18.676], [4.14, 2.382, 20.804], [5.896, 9.045, 21.277], [6.778, 5.237, 15.484], [4.145, 1.129, 22.387], [4.148, 10.161, 20.993], [9.371, 3.488, 19.04], [7.646, 2.088, 18.619], [0.643, 4.908, 20.994], [0.543, 7.988, 15.005], [7.839, 7.14, 15.31], [5.398, 7.48, 14.21], [5.691, 2.529, 15.018], [1.291, 10.007, 11.205], [2.093, 4.116, 15.217], [2.893, 9.741, 12.475], [2.236, 9.382, 15.315], [9.277, 6.386, 11.841], [3.475, 1.38, 13.961], [5.342, 10.459, 15.403], [1.215, 2.276, 15.248], [8.85, 4.681, 13.004], [7.56, 3.595, 14.456], [9.684, 3.307, 15.231], [1.113, 3.085, 12.898], [6.135, 3.084, 12.275], [0.296, 4.877, 14.035], [4.108, 8.967, 17.228], [3.758, 7.808, 15.401]]}, "run_times": ["melt and quench of 2 cells with the learned potential PET-MAD, 64 runs (164 atoms): 2,737 to 4,659 s each on 4 vCPUs (AMD EPYC, Intel Xeon).", "r²SCAN relaxation, 128 runs (164 atoms): 130 to 1,307 s each on 16 vCPUs (AMD EPYC, Intel Xeon).", "HSE06 single point, 4 runs (164 atoms): 473 to 563 s each on 16 vCPUs (AMD EPYC)."]}